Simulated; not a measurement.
{"formula": "Rb2Mg(TeO3)2", "space_group": "R-3m", "property": "relaxed structure and formation energy", "method": {"name": "r²SCAN", "program": "dft", "known_error": "On oxides and halides in our tests, it missed measured formation enthalpies by 0.07 eV per atom and volumes by 1% on average. Its competing phases and elements may have used any of our builds. Put on one zero, their energies agreed within 0.13 meV per atom in nine of ten, but about one magnetic run in fifty ended in another state."}, "notes": ["A learned potential took the relaxation's first steps, and DFT finished it. No distortion of lower symmetry was looked for, except any that an order of spins or orbitals brings, so the crystal may be unstable against one.", "The values with spin–orbit coupling rest on a further run, with no atom moved. All the others leave it out.", "The hull is built from a list of measured and predicted phases of these elements, in the same method. Most of those were relaxed by a learned potential and then loosely by DFT, which in a few left the potential's cell as it was.", "The formation energy is relative to bcc Rb, hcp Mg, trigonal Te and O₂ molecules.", "Our list of phases has no other structure of this formula, so none was compared.", "The gap in r²SCAN is typically 20 to 30% too narrow, by our tests."], "structure": {"cell": {"a": 5.843, "c": 19.674}, "sites": [["Rb", "6c", 0, 0, 0.1856], ["Mg", "3a", 0, 0, 0], ["Te", "6c", 0, 0, 0.3606], ["O", "18h", 0.1661, 0.8339, 0.5981]], "relaxed_in": "r²SCAN", "before_relaxation": {"source": "a calculated one, made by putting other elements into a structure from the Materials Project or the Crystallography Open Database and relaxing it with the learned potential PET-OMat", "space_group": "R-3m", "cell": {"a": 5.927, "c": 19.891}, "sites": [["Rb", "6c", 0, 0, 0.1862], ["Mg", "3a", 0, 0, 0], ["Te", "6c", 0, 0, 0.3608], ["O", "18h", 0.1661, 0.8339, 0.5979]]}}, "values": {"formation_energy_eV_per_atom": -1.724, "energy_above_hull_meV_per_atom": 24, "cohesive_energy_eV_per_atom": 3.98, "band_gap_eV": 4.33, "gap_is_direct": false, "least_direct_gap_eV": 4.36, "density_g_per_cm3": 4.68, "volume_Å3_per_atom": 17.63, "magnetic_order": "none", "formation_energy_with_spin_orbit_eV_per_atom": -1.715, "band_gap_with_spin_orbit_eV": 4.32, "least_direct_gap_with_spin_orbit_eV": 4.35, "dimensions_of_bonding": 3, "is_polar": false, "nearest_neighbours_Å": {"Te–O": 1.87, "Mg–O": 2.16, "Rb–O": 2.86}, "neighbours": {"Rb": "9 O (3 at 2.86 and 6 at 3.31 Å), 1 Te at 3.44 Å and 3 Rb at 3.45 Å [3 more Te at 4.12 Å]", "Mg": "6 O at 2.16 Å [MgO₆ octahedron, angles 85 to 95°]", "Te": "3 O at 1.87 Å and 1 Rb at 3.44 Å", "O": "1 Te at 1.87 Å, 1 Mg at 2.16 Å and 3 Rb (1 at 2.86 and 2 at 3.31 Å)"}, "shortest_distances_of_other_pairs_Å": {"Rb–Mg": 3.65}, "lowest_mixture_of_other_formulas": [{"formula": "Rb2TeO3", "space_group": "P-3", "share_of_atoms": 0.537, "formation_energy_eV_per_atom": -1.612, "structure_is_by_analogy": true}, {"formula": "Mg2Te3O8", "space_group": "C2/c", "share_of_atoms": 0.308, "formation_energy_eV_per_atom": -1.742, "structure_is_from": "the Materials Project"}, {"formula": "Mg3TeO6", "space_group": "R-3", "share_of_atoms": 0.145, "formation_energy_eV_per_atom": -2.336, "structure_is_from": "the Materials Project"}, {"formula": "Rb2Te5", "space_group": "C2/m", "share_of_atoms": 0.009, "formation_energy_eV_per_atom": -0.649, "structure_is_from": "the Materials Project"}], "energy_above_that_mixture_meV_per_atom": 24}, "notes_on_the_results": {"notes": ["Through its 6 O, Mg shares corners with 6 Te. Through its 3 O, Te shares corners with 3 Mg. That count leaves out Rb.", "No moments survive from a start with parallel spins.", "The band gap is indirect, from the zone-boundary point k = (0, 0.5, 1) to a point near k = (0.32, 0.32, 0). The least direct gap lies at a point near k = (0.36, 0.34, 0.01). Here k is in the reciprocal axes of the conventional cell."]}, "run_times": {"relaxation_and_ground_state": ["r²SCAN single point, 3 runs (11 atoms): from 10 s (36 k-points) to 19 s (4×4×4 k-mesh, spin-polarised) on 4 vCPUs (Intel Xeon), summing to 43 s.", "r²SCAN relaxation (11 atoms, 4×4×4 k-mesh, 6 steps): 27 s on 4 vCPUs (Intel Xeon).", "r²SCAN single point with band energies, 3 runs (11 atoms, 4×4×4 k-mesh): from 15 s (bands at 30 k-points) to 27 s (bands at 49 k-points) on 4 vCPUs (Intel Xeon), summing to 65 s.", "r²SCAN+SOC single point with band energies (11 atoms, 36 k-points, bands at 12 k-points): 8 s on 16 vCPUs (Intel Xeon).", "Together these used 11 vCPU-minutes."]}}